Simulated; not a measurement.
{"formula": "Pd7CuP2", "space_group": "I4/mmm", "property": "orbital make-up of the electronic states", "method": {"name": "r²SCAN, with Löwdin's projections of the states", "program": "our DFT code", "known_error": "In our tests on 61 crystals, our DFT code and VASP agreed within 0.05 eV on a centre and 1 point on a share nine times in ten, but another choice of orbitals often changes a share by 10 to 60% of itself, and typically moves a centre by 0.1 eV, or by 0.3 for an early metal's d and 0.7 for a metal's p."}, "notes": ["Our DFT code projects the states on free atoms' orbitals, made orthogonal by Löwdin's method, and our own script averages over energy, so counts and shares are approximate.", "A shell's centre is the mean energy of the middle 80% of its filled states, over all its element's atoms, and its marks are the means around their 10% and 90% points. Its count includes its share of the bonds, so a formally empty shell has one too.", "Energies are from the Fermi level, and states are counted down to −12 eV, or −17 for P 3p. A shell may have gaps between its marks, so its centre is a mean and needn't be a level. Weight in a distant band can pull a mark far out, and the centre too.", "Densities of states are of both spins, and are converged to about 5%, except beside narrow peaks and in dips. Those at the Fermi level are averaged over about 0.1 eV, so beside a steep edge they take in its tail.", "The rest of the states lies in shells that aren't named, such as most elements' outer s, or in no orbital, as between the atoms. Most metals' empty p shells aren't projected on, so their neighbours' counts and shares take in part of that weight."], "structure": {"cell": {"a": 3.92, "c": 19.231}, "sites": [["Pd", "2a", 0, 0, 0], ["Pd", "4d", 0, 0.5, 0.25], ["Pd", "8g", 0, 0.5, 0.1016], ["Cu", "2b", 0, 0, 0.5], ["P", "4e", 0, 0, 0.1696]], "relaxed_in": "r²SCAN", "starting_structure": "a calculated one from the Alexandria database"}, "values": {"filled_shells": {"Pd 4d": {"electrons_per_atom": 9.2, "centre_eV": -3.34, "lower_mark_eV": -5.6, "upper_mark_eV": -1.3}, "Cu 3d": {"electrons_per_atom": 9.8, "centre_eV": -1.92, "lower_mark_eV": -3.5, "upper_mark_eV": -1.0}, "P 3p": {"electrons_per_atom": 3.4, "centre_eV": -5.62, "lower_mark_eV": -7.2, "upper_mark_eV": -1.3}}, "states_at_the_fermi_level_per_eV_per_atom": 0.45, "mean_states_per_eV_per_atom_in_ranges_from_the_fermi_level": {"−1.5 to 0 eV": 0.92, "−0.3 to 0 eV": 0.37, "0 to 0.3 eV": 0.5, "0 to 1.5 eV": 0.39}, "shares_at_the_fermi_level_percent": {"Pd 4d": 48, "P 3p": 23, "Cu 3d": 7, "the rest": 21}, "states_at_the_fermi_level_per_eV_per_atom_of_its_element": {"Pd 4d": 0.31, "Cu 3d": 0.3, "P 3p": 0.52}}, "ground_state": {"method": "r²SCAN", "program": "our DFT code", "energy_above_hull_meV_per_atom": 53, "magnetic_order": "none"}, "notes_on_the_results": {"notes": ["Within 1.5 eV of the Fermi level the density of states, per eV and atom and averaged over about 0.1 eV, is highest (1.94) at −1.20 eV. Within 1.5 eV of the Fermi level it is lowest (0.25) at the upper end of that range."]}, "run_times": {"this_property": ["Our DFT code, r²SCAN single point with density of states (10 atoms, 9×9×9 k-mesh, 17×17×17 k-mesh for the density of states): 29 s on 16 vCPUs (AMD EPYC)."]}}